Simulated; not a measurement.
{"formula": "LaAgSb2", "space_group": "P4/nmm", "property": "the elastic constants, and the bulk, shear and Young's moduli", "method": {"name": "small strains, starting from the crystal as relaxed in rev-vdW-DF2", "program": "VASP 6.6.1", "run_in": "rev-vdW-DF2", "as_run": ["VASP strained the relaxed crystal, in rev-vdW-DF2."], "in_general": "The cell is strained slightly along each independent direction, its atoms are relaxed, and the elastic constants are read from the stresses, in the ground state's own method and magnetic order. The moduli are Hill's means for a dense polycrystal at 0 K. They say how a perfect crystal gives at first, and nothing of when it yields or breaks. Our DFT code, VASP or ABINIT gives the forces and stresses, and our own scripts fit the constants to them. Outside our DFT code they also relax the atoms, and they correct VASP's stress for its cutoff."}, "notes": ["VASP strained the relaxed crystal, in rev-vdW-DF2."], "caution": "Some of these results are doubtful; see the notes after them.", "values": {"bulk_modulus_in_GPa": 65, "shear_modulus_in_GPa": 32, "Young's_modulus_in_GPa": 83}, "structure": {"origin_choice": 2, "cell": {"a": 4.419, "c": 10.783}, "sites": [["La", "2c", 0.25, 0.25, 0.259], ["Ag", "2a", 0.75, 0.25, 0], ["Sb", "2b", 0.75, 0.25, 0.5], ["Sb", "2c", 0.25, 0.25, 0.8283]], "relaxed_in": "rev-vdW-DF2", "starting_structure": "a calculated one from the Materials Project"}, "notes_on_the_results": {"notes": ["Elastic constants in GPa (atoms relaxed under strains of about 2%, x along a and y in the plane of a and b): C₁₁ = 113, C₁₂ = 53.5, C₁₃ = 45.8, C₃₃ = 82.6, C₄₄ = 31.3, C₆₆ = 48.7.", "A polycrystal, by Hill's mean: bulk modulus 65.4 GPa, shear modulus 32.2 GPa, Young's modulus 83.0 GPa, Poisson's ratio 0.29.", "A strain moves atoms by up to 0.08 Å, so a constant may depend on the strain's size."]}, "run_times": {"this_calculation": ["The learned potential PET-OMat, finite-difference Hessian to precondition DFT's relaxation, 5 runs (8 atoms): 10 to 15 s each on 4 vCPUs, summing to 67 s.", "VASP, rev-vdW-DF2 relaxation in a fixed cell for the elastic constants, 5 runs (8 atoms, 1,575 k-points): from 14 min (2 steps) to 2.3 h (5 steps) on 16 vCPUs (AMD EPYC), summing to 5.3 h.", "VASP, rev-vdW-DF2 single point for the elastic constants (8 atoms, 1,575 k-points): 7.5 min on 16 vCPUs (AMD EPYC).", "Together these used 86 vCPU-hours."]}}